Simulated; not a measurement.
{"formula": "BaBi2O6", "space_group": "P-31m", "property": "surface energy and band edges", "of": {"face": "(0 0 0 1)", "termination": "half a plane of Ba, with 3 O at 1.70 Å beneath it as cut"}, "method": {"name": "r²SCAN on a slab, with HSE06 for the band edges that are marked so", "program": "dft", "known_error": "In our tests on ten faces, ionisation energies were on average 0.4 eV off in HSE06 and 0.8 in r²SCAN, and up to 1.1 and 1.7 too low (MgO), and seven faces' affinities 0.3 and 0.4 eV off on average, and up to 0.9 and 1.2; the surface energy is untested."}, "notes": ["The band edges are the crystal's own, and leave out the face's states in the gap.", "The cut leaves half of one plane on each side, and a face that ends in a whole plane can have very different values.", "The cut breaks 11.0 Ba–O (2.73 Å) bonds per nm², for the two new faces together.", "The slab is bare and stoichiometric. A learned potential (PET-OMat) chose its cut and starting positions, from which r²SCAN relaxed it, with its middle held. A reconstruction may have been missed.", "The remaining notes are on the crystal's structure and ground state.", "The gap in r²SCAN is typically 20 to 30% too narrow, by our tests."], "caution": "The crystal's structure or ground state is in some doubt; see the notes after the results.", "structure": {"cell": {"a": 5.606, "c": 5.779}, "sites": [["Ba", "1a", 0, 0, 0], ["Bi", "2d", "1/3", "2/3", 0.5], ["O", "6k", 0.3805, 0, 0.295]], "relaxed_in": "r²SCAN", "starting_structure": "a calculated one, made by putting other elements into a structure from the Materials Project or the Crystallography Open Database and relaxing it with the learned potential PET-OMat", "slab": {"atoms": 72, "thickness_A": 23.1, "surface_cell": {"a": 5.61, "b": 9.71, "gamma": 90.0}}}, "values": {"surface_energy_J_per_m2": 0.68, "ionisation_energy_eV": 5.32, "electron_affinity_eV": 3.4, "ionisation_energy_hse06_eV": 6.05, "electron_affinity_hse06_eV": 3.23, "gap_at_face_eV": 1.79, "filled_surface_states_above_valence_top_eV": 0.13, "tensile_surface_stress_averaged_over_directions_N_per_m": -0.8, "outer_atoms_move_out_from_slab_middle_A": {"Ba": -0.49}}, "ground_state": {"method": "r²SCAN", "program": "dft", "energy_above_hull_meV_per_atom": 0, "magnetic_order": "none"}, "notes_on_the_results": {"notes": ["The values leave out spin–orbit coupling, which takes the crystal's gap from 1.92 to 1.95 eV, and can move both band edges.", "The remaining notes are on the crystal's structure and ground state.", "Learned potentials relaxed some other structures of this formula and put them higher, and DFT didn't calculate them, so one may still be lower."]}, "run_times": {"this_property": ["The learned potential PET-OMat, first guess at the structure, which DFT may not use (9 atoms): 9 s on 4 vCPUs (Intel Xeon).", "The learned potential PET-OMat, screening and relaxations of candidate slabs, 3 runs (at most 128 atoms): from 50 s (1 face) to 8.6 min (13 faces) on 16 vCPUs (AMD EPYC), summing to 11 min.", "r²SCAN relaxation in a fixed cell, 2 runs (6 k-points, cell with vacuum): 25 s (27 atoms, 6 steps) and 60 s (54 atoms, 5 steps) on 4 vCPUs (AMD EPYC 9R45).", "r²SCAN relaxation in a fixed cell, 4 runs (6 k-points, cell with vacuum): from 16 s (45 atoms, 5 steps) to 46 s (90 atoms, 5 steps) on 16 vCPUs (AMD EPYC), summing to 1.9 min.", "r²SCAN single point, 6 runs: from 6 s (9 atoms, 84 k-points) to 78 s (54 atoms, 12 k-points, cell with vacuum) on 4 vCPUs, summing to 2.7 min.", "r²SCAN single point, 6 runs (cell with vacuum): from 14 s (45 atoms, 12 k-points) to 43 s (90 atoms, 8 k-points) on 16 vCPUs (AMD EPYC), summing to 2.5 min.", "r²SCAN single point with band energies, 3 runs (cell with vacuum): from 48 s (72 atoms, 12 k-points, bands at 18 k-points) to 83 s (90 atoms, 8 k-points, bands at 22 k-points) on 16 vCPUs (AMD EPYC), summing to 3.0 min.", "r²SCAN single point with band energies (9 atoms, 4×4×4 k-mesh, bands at 1 k-point): 7 s on 4 vCPUs (AMD EPYC).", "HSE06 single point with band energies (9 atoms, 4×4×4 k-mesh, bands at 2 k-points): 14 s on 16 vCPUs (Intel Xeon).", "HSE06 single point, 3 runs (6 k-points, cell with vacuum): from 3.3 min (27 atoms) to 22 min (54 atoms) on 16 vCPUs, summing to 44 min.", "Together these used 17 vCPU-hours.", "These runs were for 3 cuts of its faces together."]}}